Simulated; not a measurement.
{"formula": "CrCl3", "space_group": "R-3", "property": "band gap", "method": {"name": "HSE06, without phonons or spin–orbit coupling", "program": "dft", "known_error": "In our tests on 44 magnetic insulators of 3d metals, HSE06 missed the measured gap, mostly an edge of absorption, by 0.7 eV on average, and was usually too wide."}, "notes": ["The least direct gap is taken within one spin.", "HSE06's band edges were sought on its k-mesh, at points where the ground state's bands lie at or near their edges, and where its own levels pointed to a narrower gap. So a place that symmetry doesn't fix is usually taken from those bands, and is only rough.", "Excitations within a partly filled d shell can absorb light far below this gap.", "Coordinates of k are in the reciprocal axes of the conventional cell.", "The remaining notes are on the crystal's structure and ground state.", "r²SCAN+U+rVV10 can choose the wrong magnetic order, or give one to a crystal that really has none."], "caution": "The crystal's structure or ground state is in some doubt; see the notes after the results.", "structure": {"cell": {"a": 5.973, "c": 17.251}, "sites": [["Cr", "6c", 0, 0, 0.1665], ["Cl", "18f", 0.0007, 0.3532, 0.4226]], "relaxed_in": "r²SCAN+U+rVV10 (U = 1 eV on Cr)", "starting_structure": "a calculated one from the Materials Project"}, "values": {"band_gap_eV": 3.88, "gap_type": "indirect", "valence_top_at": "zone-boundary point k = (0.5, 0, 0.5)", "conduction_bottom_at": "near k = (0.2, 0.28, 1.08)", "least_direct_gap_eV": 3.93, "least_direct_gap_at": "near k = (0.35, 0.13, 0.97)", "sizes_of_the_largest_moments_within_atomic_spheres_μB": {"Cr": 2.77}}, "measured": ["Measured: optical gap 1.76 eV (single crystal, low-temperature absorbance).", "Measured: ordered moment 2.86 μB (for Cr, at 5.5 K, by neutron diffraction, on a single crystal).", "Measured: ordered moment 2.86 μB (single crystal, for Cr, 5.5 K, single-crystal neutron diffraction)."], "ground_state": {"method": "r²SCAN+U+rVV10", "program": "dft", "energy_above_hull_meV_per_atom": 0, "band_gap_eV": 2.63, "magnetic_order": "ferromagnetic", "kind_of_order_is_decided_in_this_method": false}, "notes_on_the_results": {"notes": ["Both edges belong to the majority spin.", "The remaining notes are on the crystal's structure and ground state.", "The magnetic order is undecided, since the lowest states are too close to rank with confidence.", "The gap depends on the order: in r²SCAN+U+rVV10 and on the same k-points, another state, with opposed spins and no net moment, has a gap that is 0.15 eV wider."]}, "run_times": {"this_property": ["HSE06 single point with band energies (8 atoms, 50 k-points, bands at 4 k-points, spin-polarised): 22 s on 16 vCPUs (AMD EPYC)."]}}